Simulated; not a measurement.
{"material": "amorphous Al₀.₉Ta₀.₁O₁.₁₆N₀.₂₉ on monolayer WS₂", "family": "amorphous insulators on monolayer channels", "design": {"channel": "WS2", "host": "Al", "guest": "Ta", "share": 0.1, "nitrogen": 0.2}, "what": "one periodic stack of amorphous Al₀.₉Ta₀.₁O₁.₁₆N₀.₂₉ and monolayer WS₂, with two interfaces", "formula": "Al51Ta6W12H8N17O70S24", "method": "A stack is periodic, with one perfect trigonal prismatic sheet of 12 formula units between the two faces of a film of the insulator. The film was melted and quenched alone by the learned potential PET-MAD, with every mass set to 25 u, and four hydrogens on each face, which extra anions balance (two H₂O in an oxide). Restraints kept it within 21 Å, the anions apart, and each hydrogen on an anion near its face. That potential, with D3's dispersion, laid the sheet on the film and set the stack's height. Then r²SCAN+rVV10 relaxed its atoms for up to about eight steps at Γ, and r²SCAN at one other k-point lined up the sheet and the film's middle by the potentials at their atoms. The insulator's edges are medians over 6 cells of the glass alone, which PET-MAD quenched and r²SCAN relaxed. They are from PBE0 with 1/ε∞ of exact exchange, in one snapshot of PET-MAD's zero-point and 300 K vibrations. The sheet is cut from the 2H crystal, as r²SCAN+rVV10 relaxes that. Its edges are the free sheet's in HSE06, each moved as spin–orbit coupling moves r²SCAN's. The code is our DFT code, but for the crystal, the spin–orbit shifts and the glass's ε∞, which are VASP's.", "check_against_measurements": {"summary": "This method failed its check, against 20 barriers for holes by photoemission on MoS₂ and WS₂ of one or more layers. A change of insulator was 1.31 eV off (root mean square), where 0.5 was allowed and predicting no change gives 1.28. The values were 1.0 eV off, and the worst, one each of TiO₂ and ZnO, 2.5 eV. Three changes of channel on silica were 0.95 eV off, against 0.57. Six conduction edges by internal photoemission were from 0.4 eV too low to 1.4 eV too high. These figures are from before hydrogen was tethered to the anions in the melt. The channel's gap, which the barrier for electrons subtracts, is unchecked, as are the density, the permittivity and the bonds.", "properties": {}}, "caveats": ["The barriers rest on the dipoles of the film's faces, which the potential and the assumed amount of hydrogen set, and the standard errors leave that out. The potential feels no long-range field, and nothing keeps a film unpolarised. So a stack's barriers are for the film's middle, between faces whose own can differ by 2 eV. An insulator that is grown on a sheet may meet it quite differently, and its screening of the sheet's gap isn't included.", "A stack has a gap if r²SCAN gives it over 0.3 eV at its one k-point. The others are averaged in, and the mean is unsound if they are the majority.", "By our own rule, a cell is partly crystallised if its cations' strongest Bragg peak is over half a perfect crystal's. Glassy ones have 0.15 to 0.4 of it, and some lie between.", "The hybrid's gaps of these glasses can miss those of real films by about 2 eV either way. Silica's is 9.9 eV against a measured 8.9 (Afanas'ev and Stesmans, 2000).", "The quick quench leaves defects in some films, such as molecules of water, or silicon with under four anions."], "against_photoemission": "This very pair wasn't compared. In the check's Al₂O₃ on monolayer WS₂, the barrier for holes is 0.32 eV above one group's measured value. Nitrogen moves the valence edge, and this design may miss by another amount.", "this_stack": {"electron_barrier_ev": 1.36, "hole_barrier_ev": 2.402, "r2scan_gap_at_one_k_point_ev": 2.241}, "mean_of_all_stacks": {"electron_barrier_ev": 1.602, "hole_barrier_ev": 2.16, "percent_with_a_gap": 100.0}, "partly_crystallised": false, "strongest_bragg_peak_of_the_cations": 0.234, "closest_pair_across_without_hydrogen": {"atoms": "S–O", "angstrom": 2.97}, "hydrogens_on_no_anion": 0, "oxygens_with_two_or_more_hydrogens": 0, "quench_ps": 13.8, "structure_from_learned_potential": {"lattice_angstrom": [[10.97, 0.0, 0.0], [-5.485, 9.5, 0.0], [0.0, 0.0, 27.062]], "sites_fractional": [["W", 0.1491, 0.6387, 0.0602], ["S", 0.8163, 0.3057, 0.0019], ["S", 0.8147, 0.3062, 0.1169], ["W", 0.3158, 0.9732, 0.0591], ["S", 0.9841, 0.6397, 0.002], ["S", 0.9824, 0.6397, 0.1174], ["W", 0.1487, 0.139, 0.0594], ["S", 0.8162, 0.8063, 0.0016], ["S", 0.8153, 0.8054, 0.1173], ["W", 0.3149, 0.4712, 0.0596], ["S", 0.9819, 0.1396, 0.0021], ["S", 0.9823, 0.1386, 0.1177], ["W", 0.483, 0.806, 0.0598], ["S", 0.147, 0.4709, 0.0031], ["S", 0.15, 0.4729, 0.118], ["W", 0.4818, 0.3054, 0.0586], ["S", 0.1492, 0.9726, 0.0014], ["S", 0.15, 0.9732, 0.1171], ["W", 0.6505, 0.639, 0.0591], ["S", 0.3146, 0.3062, 0.0011], ["S", 0.3162, 0.3055, 0.1169], ["W", 0.8157, 0.9723, 0.0597], ["S", 0.4824, 0.6394, 0.0025], ["S", 0.4839, 0.6375, 0.1163], ["W", 0.6485, 0.1389, 0.0592], ["S", 0.3156, 0.8048, 0.0025], ["S", 0.3166, 0.8076, 0.1173], ["W", 0.816, 0.473, 0.0593], ["S", 0.4824, 0.1384, 0.001], ["S", 0.482, 0.1398, 0.1164], ["W", 0.9828, 0.8064, 0.0595], ["S", 0.6497, 0.4727, 0.0012], ["S", 0.6484, 0.4716, 0.1166], ["W", 0.982, 0.305, 0.0604], ["S", 0.6486, 0.9718, 0.0017], ["S", 0.649, 0.973, 0.1171], ["O", 0.2745, 0.9361, 0.6837], ["N", 0.6447, 0.6011, 0.5614], ["O", 0.6188, 0.2665, 0.6671], ["Al", 0.6849, 0.0621, 0.7574], ["O", 0.2839, 0.1503, 0.8652], ["O", 0.2385, 0.1753, 0.4685], ["O", 0.6397, 0.1492, 0.5849], ["O", 0.6675, 0.5464, 0.3529], ["O", 0.1184, 0.4492, 0.7859], ["O", 0.0509, 0.431, 0.5579], ["Al", 0.7319, 0.1371, 0.4218], ["O", 0.3881, 0.4818, 0.6232], ["Al", 0.4098, 0.6954, 0.3677], ["Al", 0.0045, 0.2998, 0.8221], ["O", 0.751, 0.0918, 0.3047], ["Al", 0.8029, 0.7225, 0.3231], ["Al", 0.9266, 0.8656, 0.6834], ["O", 0.0772, 0.1888, 0.583], ["Al", 0.3576, 0.0481, 0.8496], ["O", 0.8919, 0.6914, 0.692], ["O", 0.5723, 0.1027, 0.3957], ["N", 0.3395, 0.531, 0.5117], ["O", 0.6314, 0.1305, 0.2102], ["Al", 0.6811, 0.2891, 0.822], ["O", 0.3751, 0.903, 0.5896], ["O", 0.8314, 0.0744, 0.5594], ["O", 0.8818, 0.8816, 0.6201], ["O", 0.0526, 0.1657, 0.8042], ["O", 0.1125, 0.703, 0.7456], ["O", 0.5587, 0.9638, 0.5232], ["Al", 0.8353, 0.8947, 0.4209], ["Al", 0.5648, 0.2869, 0.723], ["Al", 0.2318, 0.1807, 0.5761], ["Ta", 0.4174, 0.9592, 0.3606], ["O", 0.609, 0.3241, 0.5148], ["O", 0.7475, 0.1837, 0.484], ["Al", 0.0015, 0.5394, 0.7886], ["O", 0.3793, 0.3125, 0.5462], ["O", 0.2899, 0.5922, 0.9115], ["O", 0.3379, 0.7174, 0.6609], ["Al", 0.1501, 0.509, 0.2986], ["N", 0.0257, 0.3322, 0.2797], ["N", 0.4544, 0.6156, 0.4176], ["O", 0.8914, 0.2765, 0.6376], ["Al", 0.0308, 0.4258, 0.4051], ["O", 0.8804, 0.2587, 0.3884], ["Al", 0.6715, 0.4486, 0.2959], ["Al", 0.1906, 0.5744, 0.5117], ["Al", 0.7557, 0.7256, 0.5041], ["Al", 0.2615, 0.0915, 0.6864], ["Al", 0.9655, 0.3047, 0.6986], ["Al", 0.593, 0.5618, 0.4093], ["O", 0.4077, 0.0738, 0.5038], ["N", 0.8466, 0.6063, 0.2804], ["N", 0.1354, 0.701, 0.5389], ["Al", 0.7371, 0.2914, 0.6239], ["O", 0.836, 0.8657, 0.7417], ["O", 0.6593, 0.6912, 0.6747], ["O", 0.555, 0.1379, 0.8574], ["O", 0.5956, 0.8332, 0.6168], ["O", 0.7002, 0.2985, 0.3003], ["Al", 0.6964, 0.7406, 0.6117], ["O", 0.083, 0.6629, 0.6381], ["O", 0.8688, 0.3457, 0.8225], ["Al", 0.9546, 0.0003, 0.5662], ["O", 0.3818, 0.2491, 0.7197], ["O", 0.0615, 0.5315, 0.459], ["O", 0.1356, 0.0108, 0.5506], ["Al", 0.0137, 0.6441, 0.3142], ["Al", 0.4643, 0.7078, 0.4787], ["O", 0.473, 0.399, 0.4453], ["Al", 0.4245, 0.2498, 0.4909], ["Al", 0.0837, 0.979, 0.4849], ["O", 0.3029, 0.9819, 0.7906], ["Al", 0.5997, 0.1531, 0.5193], ["N", 0.0189, 0.499, 0.3463], ["O", 0.2981, 0.7678, 0.3778], ["O", 0.6359, 0.2005, 0.7619], ["O", 0.338, 0.7589, 0.4825], ["Al", 0.1896, 0.8868, 0.7456], ["Al", 0.2636, 0.8108, 0.6391], ["O", 0.1013, 0.8365, 0.4548], ["O", 0.8672, 0.6014, 0.7853], ["Al", 0.1368, 0.1851, 0.4206], ["Al", 0.9997, 0.6154, 0.6956], ["Al", 0.3058, 0.5304, 0.7836], ["Al", 0.1035, 0.899, 0.3916], ["Al", 0.3374, 0.4502, 0.4506], ["Al", 0.025, 0.669, 0.4835], ["N", 0.5745, 0.8822, 0.73], ["N", 0.6734, 0.7606, 0.2815], ["O", 0.9912, 0.7688, 0.35], ["O", 0.3456, 0.4098, 0.8162], ["Al", 0.8744, 0.2907, 0.3201], ["Al", 0.3309, 0.8835, 0.5231], ["Al", 0.2145, 0.2455, 0.8428], ["O", 0.6246, 0.6648, 0.7993], ["O", 0.8244, 0.4582, 0.5901], ["N", 0.4319, 0.7174, 0.2187], ["Ta", 0.5015, 0.7318, 0.686], ["O", 0.2755, 0.0061, 0.3723], ["N", 0.8964, 0.9126, 0.5053], ["O", 0.6282, 0.4674, 0.7294], ["Al", 0.3494, 0.7792, 0.2646], ["O", 0.5084, 0.5436, 0.8958], ["Al", 0.6187, 0.1181, 0.2732], ["Al", 0.5759, 0.8097, 0.7958], ["O", 0.8097, 0.8697, 0.3562], ["Al", 0.7216, 0.4856, 0.5441], ["O", 0.1637, 0.3563, 0.4193], ["Ta", 0.3243, 0.3825, 0.6822], ["O", 0.5535, 0.865, 0.3583], ["O", 0.7421, 0.706, 0.4373], ["N", 0.3893, 0.7041, 0.815], ["O", 0.133, 0.3169, 0.6903], ["O", 0.6806, 0.9867, 0.8159], ["Al", 0.5288, 0.4943, 0.8365], ["O", 0.539, 0.4625, 0.2611], ["O", 0.7513, 0.9902, 0.4364], ["O", 0.282, 0.1961, 0.6369], ["O", 0.091, 0.6281, 0.8445], ["O", 0.872, 0.1453, 0.7355], ["N", 0.4413, 0.9642, 0.2893], ["N", 0.3495, 0.5991, 0.3084], ["Al", 0.97, 0.0475, 0.7541], ["Al", 0.7329, 0.9868, 0.5032], ["N", 0.0276, 0.0043, 0.4152], ["O", 0.9436, 0.4469, 0.7193], ["O", 0.1629, 0.6785, 0.2739], ["Al", 0.5617, 0.9603, 0.5881], ["N", 0.0898, 0.9967, 0.7176], ["O", 0.1085, 0.3109, 0.8766], ["Ta", 0.4981, 0.6154, 0.2624], ["O", 0.629, 0.7906, 0.506], ["O", 0.6112, 0.3975, 0.8283], ["Al", 0.9609, 0.2525, 0.5796], ["Ta", 0.2752, 0.7164, 0.8651], ["O", 0.8502, 0.613, 0.5038], ["Al", 0.7008, 0.914, 0.3209], ["Al", 0.0166, 0.565, 0.5823], ["O", 0.3297, 0.8988, 0.885], ["Al", 0.4404, 0.4932, 0.5598], ["Ta", 0.7512, 0.644, 0.7501], ["N", 0.3929, 0.5456, 0.7234], ["H", 0.858, 0.6269, 0.2436], ["H", 0.029, 0.267, 0.2541], ["H", 0.7139, 0.2045, 0.1945], ["H", 0.4859, 0.7804, 0.19], ["H", 0.1569, 0.3981, 0.8959], ["H", 0.5816, 0.0649, 0.8564], ["H", 0.3734, 0.579, 0.91], ["H", 0.564, 0.5408, 0.9227]]}, "structure_after_r2scan": {"lattice_angstrom": [[10.97, 0.0, 0.0], [-5.485, 9.5, 0.0], [0.0, 0.0, 27.062]], "sites_fractional": [["W", 0.1299, 0.6092, 0.0586], ["S", 0.797, 0.2758, 1.0], ["S", 0.7971, 0.2769, 0.1153], ["W", 0.2966, 0.9435, 0.0581], ["S", 0.9646, 0.61, 0.0001], ["S", 0.9628, 0.6094, 0.1163], ["W", 0.13, 0.1093, 0.0581], ["S", 0.7968, 0.776, 0.0002], ["S", 0.7971, 0.7761, 0.1163], ["W", 0.2962, 0.442, 0.0587], ["S", 0.963, 0.109, 0.0002], ["S", 0.9633, 0.1088, 0.1163], ["W", 0.4633, 0.7764, 0.059], ["S", 0.1291, 0.4417, 0.001], ["S", 0.1297, 0.4423, 0.1168], ["W", 0.4632, 0.2758, 0.0579], ["S", 0.1302, 0.943, 0.9999], ["S", 0.13, 0.943, 0.1162], ["W", 0.6308, 0.6091, 0.0584], ["S", 0.2963, 0.2765, 0.0], ["S", 0.2969, 0.2753, 0.1163], ["W", 0.7964, 0.9425, 0.0582], ["S", 0.4635, 0.61, 0.0017], ["S", 0.4642, 0.608, 0.1163], ["W", 0.6293, 0.1093, 0.058], ["S", 0.2967, 0.7762, 0.001], ["S", 0.2959, 0.7769, 0.1166], ["W", 0.7972, 0.4433, 0.0578], ["S", 0.4629, 0.1092, 0.9997], ["S", 0.4631, 0.1097, 0.116], ["W", 0.9638, 0.7764, 0.0581], ["S", 0.6302, 0.4428, 0.9999], ["S", 0.6303, 0.4419, 0.1161], ["W", 0.9635, 0.2756, 0.0584], ["S", 0.629, 0.9419, 0.0003], ["S", 0.6309, 0.9442, 0.1163], ["O", 0.2759, 0.9418, 0.6832], ["N", 0.6507, 0.6084, 0.5621], ["O", 0.6236, 0.2749, 0.6674], ["Al", 0.6878, 0.0669, 0.7573], ["O", 0.2866, 0.1554, 0.8653], ["O", 0.2433, 0.1835, 0.4698], ["O", 0.6453, 0.1576, 0.5852], ["O", 0.6737, 0.5542, 0.3535], ["O", 0.12, 0.4541, 0.7859], ["O", 0.0551, 0.4374, 0.5582], ["Al", 0.7392, 0.1454, 0.4225], ["O", 0.3938, 0.4909, 0.6239], ["Al", 0.4149, 0.7035, 0.3681], ["Al", 0.0074, 0.3066, 0.8231], ["O", 0.7559, 0.1001, 0.3053], ["Al", 0.8075, 0.7307, 0.3232], ["Al", 0.9311, 0.873, 0.6839], ["O", 0.0826, 0.1976, 0.5812], ["Al", 0.3607, 0.0535, 0.8499], ["O", 0.8959, 0.6986, 0.692], ["O", 0.5785, 0.1107, 0.3974], ["N", 0.3454, 0.5381, 0.5121], ["O", 0.6354, 0.1363, 0.2112], ["Al", 0.6841, 0.2938, 0.822], ["O", 0.3821, 0.9116, 0.5896], ["O", 0.8338, 0.079, 0.561], ["O", 0.887, 0.8887, 0.6206], ["O", 0.054, 0.1714, 0.8049], ["O", 0.1151, 0.7091, 0.7456], ["O", 0.5645, 0.972, 0.5231], ["Al", 0.8408, 0.9018, 0.4208], ["Al", 0.5687, 0.2938, 0.7234], ["Al", 0.2367, 0.1876, 0.5758], ["Ta", 0.4239, 0.9675, 0.3618], ["O", 0.6164, 0.3328, 0.5147], ["O", 0.7567, 0.192, 0.4849], ["Al", 0.0045, 0.5448, 0.7884], ["O", 0.3869, 0.3201, 0.5472], ["O", 0.2911, 0.5961, 0.9118], ["O", 0.3428, 0.726, 0.6607], ["Al", 0.1537, 0.5166, 0.2981], ["N", 0.0284, 0.3416, 0.2781], ["N", 0.4595, 0.6222, 0.4178], ["O", 0.8958, 0.2833, 0.6378], ["Al", 0.036, 0.4346, 0.4053], ["O", 0.8868, 0.2671, 0.3889], ["Al", 0.6769, 0.457, 0.2964], ["Al", 0.1978, 0.5833, 0.512], ["Al", 0.7622, 0.7342, 0.5046], ["Al", 0.2643, 0.0981, 0.6866], ["Al", 0.9696, 0.3113, 0.6988], ["Al", 0.5988, 0.5692, 0.4097], ["O", 0.415, 0.0827, 0.5039], ["N", 0.8516, 0.6152, 0.2803], ["N", 0.1422, 0.7086, 0.5397], ["Al", 0.742, 0.2994, 0.6243], ["O", 0.8406, 0.8721, 0.7425], ["O", 0.6637, 0.6984, 0.6751], ["O", 0.5581, 0.1444, 0.8579], ["O", 0.5995, 0.8392, 0.6167], ["O", 0.7053, 0.307, 0.3012], ["Al", 0.7013, 0.7478, 0.6121], ["O", 0.0875, 0.6679, 0.6385], ["O", 0.8712, 0.351, 0.8226], ["Al", 0.96, 0.0077, 0.5665], ["O", 0.3857, 0.2554, 0.7198], ["O", 0.0675, 0.5397, 0.4592], ["O", 0.1401, 0.0169, 0.5511], ["Al", 0.0183, 0.6522, 0.3145], ["Al", 0.4704, 0.7148, 0.4787], ["O", 0.479, 0.4067, 0.4459], ["Al", 0.4311, 0.258, 0.4913], ["Al", 0.0888, 0.9868, 0.4852], ["O", 0.3062, 0.9868, 0.7907], ["Al", 0.6072, 0.1619, 0.5192], ["N", 0.0235, 0.5063, 0.3464], ["O", 0.3038, 0.7763, 0.3789], ["O", 0.6388, 0.2055, 0.7619], ["O", 0.3444, 0.7657, 0.4832], ["Al", 0.1918, 0.893, 0.7456], ["Al", 0.267, 0.8177, 0.6382], ["O", 0.1076, 0.8447, 0.4557], ["O", 0.8697, 0.6063, 0.785], ["Al", 0.1413, 0.1916, 0.4217], ["Al", 0.0028, 0.6216, 0.6956], ["Al", 0.3073, 0.535, 0.7838], ["Al", 0.11, 0.9061, 0.3922], ["Al", 0.3432, 0.4571, 0.4512], ["Al", 0.0321, 0.6776, 0.4842], ["N", 0.5772, 0.8859, 0.7301], ["N", 0.675, 0.7666, 0.2829], ["O", 0.9957, 0.7757, 0.351], ["O", 0.3469, 0.4136, 0.8158], ["Al", 0.88, 0.3008, 0.3203], ["Al", 0.3402, 0.892, 0.5233], ["Al", 0.2161, 0.2504, 0.8434], ["O", 0.6264, 0.6694, 0.7991], ["O", 0.8298, 0.4658, 0.5908], ["N", 0.4366, 0.7268, 0.2193], ["Ta", 0.5041, 0.7366, 0.686], ["O", 0.2822, 0.0152, 0.3734], ["N", 0.9014, 0.9224, 0.5054], ["O", 0.6314, 0.4747, 0.7281], ["Al", 0.3544, 0.7875, 0.2656], ["O", 0.5105, 0.5495, 0.8941], ["Al", 0.6232, 0.1263, 0.2744], ["Al", 0.5781, 0.8142, 0.796], ["O", 0.8164, 0.8788, 0.3562], ["Al", 0.7278, 0.4939, 0.5446], ["O", 0.1699, 0.3634, 0.42], ["Ta", 0.3284, 0.3884, 0.6823], ["O", 0.5591, 0.8727, 0.3592], ["O", 0.7471, 0.7135, 0.4379], ["N", 0.3912, 0.709, 0.8153], ["O", 0.1367, 0.3227, 0.6907], ["O", 0.6846, 0.9909, 0.8154], ["Al", 0.5302, 0.4978, 0.8354], ["O", 0.5432, 0.47, 0.2619], ["O", 0.7567, 0.9971, 0.4368], ["O", 0.2836, 0.2023, 0.637], ["O", 0.0937, 0.6331, 0.8443], ["O", 0.8751, 0.1505, 0.7349], ["N", 0.4456, 0.9726, 0.2908], ["N", 0.3537, 0.6091, 0.3085], ["Al", 0.9737, 0.0544, 0.7544], ["Al", 0.7395, 0.9929, 0.5036], ["N", 0.0334, 0.0111, 0.4161], ["O", 0.9465, 0.453, 0.7194], ["O", 0.1677, 0.6867, 0.2745], ["Al", 0.5688, 0.9686, 0.5881], ["N", 0.0938, 0.0036, 0.7185], ["O", 0.1124, 0.3178, 0.877], ["Ta", 0.5011, 0.6218, 0.263], ["O", 0.6339, 0.797, 0.5066], ["O", 0.6125, 0.4013, 0.8264], ["Al", 0.9642, 0.259, 0.5796], ["Ta", 0.2774, 0.7216, 0.8653], ["O", 0.8577, 0.623, 0.5051], ["Al", 0.7062, 0.9227, 0.3214], ["Al", 0.0219, 0.5718, 0.5825], ["O", 0.3342, 0.9044, 0.8851], ["Al", 0.4464, 0.501, 0.5603], ["Ta", 0.7546, 0.6504, 0.7499], ["N", 0.3951, 0.5515, 0.7236], ["H", 0.8631, 0.6331, 0.2433], ["H", 0.03, 0.2759, 0.2523], ["H", 0.7232, 0.2063, 0.1972], ["H", 0.4902, 0.7879, 0.19], ["H", 0.1597, 0.4034, 0.8972], ["H", 0.584, 0.0711, 0.8584], ["H", 0.3748, 0.5837, 0.9087], ["H", 0.5738, 0.563, 0.9207]]}, "definitions": "The barrier for holes is the channel's valence edge less the insulator's, and that for electrons is the insulator's conduction edge less the channel's. By our own rule, the glass's valence edge passes over one filled level for every 20 anions, which in oxides usually puts it 0.2 to 0.7 eV under the highest, and with nitrogen can put it further. Its conduction edge passes over up to as many empty levels that are spread over fewer than ten atoms.", "run_times": ["r²SCAN and HSE06 on the channel in our DFT code, 2 runs (3 to 12 atoms): 22 to 28 s each on 16 vCPUs (AMD EPYC, Intel Xeon).", "melt, quench and vibrations of the glass with PET-MAD, 6 runs (123 atoms): 2,243 to 3,190 s each on 4 vCPUs (AMD EPYC).", "r²SCAN relaxation of the glass in our DFT code, 6 runs (123 atoms): 158 to 555 s each on 16 vCPUs (AMD EPYC).", "levels of the glass in our DFT code, once with HSE06 and twice with dielectric-dependent PBE0, 6 runs (123 atoms): 142 to 450 s each on 16 vCPUs (AMD EPYC, Intel Xeon).", "melt and quench of the film with PET-MAD, 16 runs (152 atoms): 901 to 2,633 s each on 4 vCPUs (AMD EPYC, Intel Xeon).", "relaxation of the sheet on the film with PET-MAD and D3, 16 runs (188 atoms): 543 to 1,011 s each on 4 vCPUs (AMD EPYC).", "r²SCAN+rVV10 relaxation of the stack in our DFT code, 16 runs (188 atoms): 51 to 199 s each on 16 vCPUs (AMD EPYC, Intel Xeon)."]}